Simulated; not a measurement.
{"formula": "CuAuO2", "space_group": "P6_3/mmc", "property": "relaxed structure and formation energy", "method": {"name": "r²SCAN", "program": "dft", "known_error": "On oxides and halides in our tests, it missed measured formation enthalpies by 0.07 eV per atom and volumes by 1% on average. Its competing phases and elements may have used any of our builds. Put on one zero, their energies agreed within 0.13 meV per atom in nine of ten, but about one magnetic run in fifty ended in another state."}, "notes": ["A learned potential took the relaxation's first steps, and DFT finished it. No distortion of lower symmetry was looked for, except any that an order of spins or orbitals brings, so the crystal may be unstable against one.", "The values with spin–orbit coupling rest on a further run, with no atom moved and the spins started along c. All the others leave it out.", "The hull is built from a list of measured and predicted phases of these elements, in the same method. Most of those were relaxed by a learned potential and then loosely by DFT, which in a few left the potential's cell as it was.", "In our tests the cohesive energies of 22 transition metals missed by 0.4 eV per atom on average, and a compound carries its elements' errors in proportion.", "The states at the Fermi level are averaged over about 0.1 eV.", "The formation energy is relative to fcc Cu, fcc Au and O₂ molecules.", "r²SCAN binds monovalent Cu in oxides too weakly against divalent Cu and the metal, by about 0.1 eV for each Cu atom in our test against measurement. So it makes Cu₂O unstable against CuO and Cu, though the real one is stable.", "Without a U, r²SCAN can turn an insulating oxide or halide with moments into a metal.", "r²SCAN can give a metal moments that are too large, or that the real one lacks, and can choose the wrong order."], "caution": "Some of these results are doubtful; see the notes after them.", "values": {"formation_energy_eV_per_atom": -0.488, "energy_above_hull_meV_per_atom": 0, "cohesive_energy_eV_per_atom": 3.74, "band_gap_eV": 0.0, "states_at_fermi_level_per_eV_per_atom": 0.3, "unenhanced_sommerfeld_coefficient_mJ_per_K2_per_mol_of_atoms": 0.7, "density_g_per_cm3": 10.37, "volume_Å3_per_atom": 11.71, "magnetic_order": "ferromagnetic", "kind_of_order_is_decided_in_this_method": false, "net_moment_μB_per_formula_unit": 1.68, "formation_energy_with_spin_orbit_eV_per_atom": -0.495, "band_gap_with_spin_orbit_eV": 0.0, "states_at_fermi_level_with_spin_orbit_per_eV_per_atom": 0.32, "dimensions_of_bonding": 3, "is_polar": false, "nearest_neighbours_Å": {"Cu–O": 2.0, "Au–O": 2.02}, "neighbours": {"Cu": "6 O at 2.00 Å [CuO₆ octahedron, angles 83 to 97°]", "Au": "2 O at 2.02 Å (180° apart) and 6 Au at 2.98 Å", "O": "3 Cu at 2.00 Å and 1 Au at 2.02 Å"}, "shortest_distances_of_other_pairs_Å": {"Cu–Cu": 2.98, "Cu–Au": 3.49}, "lowest_mixture_of_other_formulas": [{"formula": "CuO", "space_group": "C2/c", "share_of_atoms": 0.5, "formation_energy_eV_per_atom": -0.771, "structure_is_from": "the Materials Project"}, {"formula": "Au2O3", "space_group": "Fdd2", "share_of_atoms": 0.417, "formation_energy_eV_per_atom": -0.144, "structure_is_from": "the Materials Project"}, {"formula": "Au", "share_of_atoms": 0.083}], "energy_above_that_mixture_meV_per_atom": -43}, "structure": {"cell": {"a": 2.985, "c": 12.142}, "sites": [["Cu", "2a", 0, 0, 0], ["Au", "2c", "1/3", "2/3", 0.25], ["O", "4f", "1/3", "2/3", 0.0836]], "relaxed_in": "r²SCAN", "before_relaxation": {"source": "a calculated one from the Alexandria database", "space_group": "P6_3/mmc", "cell": {"a": 3.041, "c": 12.232}, "sites": [["Cu", "2a", 0, 0, 0], ["Au", "2c", "1/3", "2/3", 0.25], ["O", "4f", "1/3", "2/3", 0.0832]]}}, "notes_on_the_results": {"notes": ["Through its 6 O, Cu shares edges with 6 Cu. That count leaves out Au.", "Another structure of this formula, one from the Materials Project in space group R-3m, lies 1 meV per atom above the crystal, which counts as a tie, and has nearly the same volume.", "The relaxed crystal is itself among the listed phases, one built by analogy with a form of AgCuO₂.", "The magnetic order is undecided, since the lowest states are too close to rank with confidence.", "A non-collinear magnetic order, of which none was calculated, is likely to be lower.", "Its electrons could fill whole bands, but these overlap the next by at least 1.01 eV."]}, "run_times": {"relaxation_and_ground_state": ["The learned potential PET-MAD, first guess at the structure, which DFT may not use (8 atoms): 15 s on 4 vCPUs (Intel Xeon).", "r²SCAN single point, 9 runs: from 6 s (8 atoms, 363 k-points, light settings) to 57 s (16 atoms, 242 k-points, spin-polarised, light settings) on 4 vCPUs (Intel Xeon), summing to 2.6 min.", "r²SCAN single point, 8 runs (spin-polarised): from 7 s (16 atoms, 216 k-points, light settings) to 18 s (32 atoms, 108 k-points, light settings) on 16 vCPUs, summing to 1.8 min.", "r²SCAN relaxation, 3 runs (spin-polarised, 5 steps): from 5 s (8 atoms, 432 k-points) to 71 s (16 atoms, 578 k-points) on 16 vCPUs, summing to 88 s.", "r²SCAN single point with band energies (8 atoms, 1,156 k-points, bands at 216 k-points, spin-polarised): 9 s on 16 vCPUs (AMD EPYC).", "r²SCAN single point with density of states (8 atoms, 300 k-points, 2,400-point k-mesh for the density of states, spin-polarised): 8 s on 16 vCPUs (AMD EPYC).", "r²SCAN+SOC single point with density of states (8 atoms, 300 k-points, 2,400-point k-mesh for the density of states): 15 s on 16 vCPUs (AMD EPYC).", "Together these used 72 vCPU-minutes."]}}